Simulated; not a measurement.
{"material": "A free film of monoclinic (P2₁/c) HfO2 with (-101) faces, 8 layers of cations thick, at its crystal's own lattice, with 1 × (O replaced by 2 Cl) on each face of the cell", "series": ["A free film of monoclinic (P2₁/c) HfO2 with (-101) faces, 8 layers of cations thick, at its crystal's own lattice, with both faces ended alike. What changes is the ending.", "A free film of HfO2 with faces that come from the fluorite cube's {110}, 8 layers of cations thick, at its crystal's own lattice, with 1 × (O replaced by 2 Cl) on each face of the cell. What changes is the phase and its face.", "A free film of a compound in the phase monoclinic (P2₁/c) with (-101) faces, 8 layers of cations thick, at its crystal's own lattice, with 1 × (O replaced by 2 Cl) on each face of the cell. What changes is the compound."], "method": "Plane-wave PAW DFT in VASP 6.6.1, with static nuclei and a 600 eV cutoff, on a neutral periodic film of Hf16O30Cl4 with 14 Å of vacuum and a dipole correction. It was cut from the crystal's r²SCAN+rVV10 structure (indexed on a cell of 5.087, 5.183 and 5.249 Å at 90.0°, 99.3° and 90.0°), with a face of 5.183 × 6.693 Å at 90.0°. Energies are on a 2×1 k-mesh that is shifted off Γ. Levels are on a 2×2 one with Γ, which can miss a band's edge, and so are HSE06's energies, as differences from r²SCAN+rVV10's. One-shot HSE06 is HSE06's energy and levels on r²SCAN+rVV10's orbitals, without self-consistency. There is no vibrational energy, substrate or electrode. The learned potential PET-MAD, with an electrostatic term of ours, relaxed 633 arrangements of a face on 2 cuts of the crystal, with the inside held, and then 33 whole films. With its steps, r²SCAN+rVV10 relaxed 1 structure. No larger cell was searched, and no other phase unless the film fell into it. Every atom was free, with no symmetry. The other functionals' values are single points on that structure and on its crystal's. By our own marks, a film keeps its phase if at most a twentieth of its middle layers' bonds break, as few are new, and as vectors they lie within 0.42 Å of the crystal's on average. A bond that moves by over 1.2 Å counts as broken.", "known_errors": ["We have no measured energy for this sort of ending.", "The crystals' ionisation energies in HSE06, one-shot or self-consistent, against 9 from photoemission on oxides and GaN: 7% off on average (our mark is 10%), and 3 are too large in size; the changes between them are 71% off (mark 50%), and 24 of 27 go the right way. This missed our marks.", "A search with twice the effort, from another seed, found a lower form, by over 0.02 J/m², in 3 of 34 films with an ending or moved ions that keep their phase. The largest gain was 0.09 J/m², or 8% of their mean surface energy.", "The records give the forms so found, but a film with no such start may have missed as much.", "In PBEsol, Quantum ESPRESSO's energies for each area differ from VASP's by 1.1% on average, in 82 of our bare films.", "On average over the 348 of our bare HfO2 films that had both, one-shot HSE06 differs from self-consistent HSE06 by 0.3% in the energy for each area, +0.05 eV (+0.6%) in the ionisation energy and +0.13 eV (+2.5%) in the gap.", "Another code, our DFT code, with its own PAW files, puts the polar, antipolar and tetragonal crystals' r²SCAN+rVV10 energies over the monoclinic's within 2.1 meV per cation of VASP's, and within 3.5%."], "thickness_at_the_crystal's_density_nm": 1.57, "r²SCAN+rVV10_phase": "Of the 78 bonds that its middle has as cut, it has broken 0, and it has made 0 new. As vectors they lie 0.07 Å from the crystal's. The coordination there is 6.7. So it keeps its phase.", "energies": {"about": "The film's energy over that of its crystal and the gases, for the area of its two faces, so it's their mean. The cell takes up 4 HCl and gives off 2 H2O, as free molecules at 0 K.", "surface_energy_J_per_m2": {"r²SCAN+rVV10": 0.753, "r²SCAN": 0.586, "PBEsol": 0.534, "LDA": 0.669, "one-shot HSE06": 0.453, "spread_as_percent_of_the_main_value": 40}, "the_compound's_usual_phase": "monoclinic (P2₁/c)", "the_film's_energy_over_that_phase's_crystal_and_the_gases_meV_per_cation": {"r²SCAN+rVV10": 203.8, "r²SCAN": 158.6, "PBEsol": 144.6, "LDA": 180.9, "one-shot HSE06": 122.6}, "coverage": "2.88 × (O replaced by 2 Cl) per nm²", "energy_of_the_change_from_the_bare_film_eV": {"for": "each (O replaced by 2 Cl)", "r²SCAN+rVV10": -2.375, "r²SCAN": -2.229, "PBEsol": -2.081, "LDA": -2.262, "one-shot HSE06": -2.207, "methods_agree_on_the_sign": "yes"}}, "r²SCAN+rVV10_stress": {"about": "The film's stress beyond its crystal's, as the mean of its two faces. It's positive where a face would shrink, and x is along the cell's first axis.", "surface_stress_N_per_m": {"xx": 1.03, "yy": 0.79, "xy": 0.01}}, "levels_eV": {"the_top's_vacuum_over_the_bottom's": {"r²SCAN+rVV10": 0.0, "r²SCAN": 0.0, "PBEsol": 0.0, "LDA": 0.0}, "about_the_edges": "Against the vacuum beside each face. The film's own edges are its last filled and first empty levels, wherever in the film they lie. The crystal's edges are those of the bulk, placed by the mean potential at the middle layers' cations, so they leave out surface states and confinement.", "the_film's_own_edges": {"r²SCAN+rVV10": {"top": {"ionisation_energy": 8.41, "electron_affinity": 4.3}, "bottom": {"ionisation_energy": 8.41, "electron_affinity": 4.3}, "gap": 4.12}, "one-shot HSE06": {"top": {"ionisation_energy": 9.08, "electron_affinity": 3.82}, "bottom": {"ionisation_energy": 9.08, "electron_affinity": 3.82}, "gap": 5.25}}, "the_crystal's_edges": {"r²SCAN+rVV10": {"top": {"ionisation_energy": 8.98, "electron_affinity": 4.43}, "bottom": {"ionisation_energy": 8.98, "electron_affinity": 4.43}, "gap": 4.55}, "one-shot HSE06": {"top": {"ionisation_energy": 9.72, "electron_affinity": 3.97}, "bottom": {"ionisation_energy": 9.72, "electron_affinity": 3.97}, "gap": 5.76}}, "change_in_the_crystal's_ionisation_energy_from_the_bare_film_as_the_faces'_mean": {"r²SCAN+rVV10": 1.94, "one-shot HSE06": 1.94, "methods_agree_on_the_sign": "yes"}}, "r²SCAN+rVV10_structure": {"about": "Coordinations are Hoppe's effective ones, with their weighted bond lengths. An anion's charge is Bader's, with its hydrogens'. A face's anions are those down to 1.2 Å under its outer layer of cations.", "space_group_within_0.05_A": "P2_1", "its_cut_leaves_two_like_faces": true, "the_crystal": {"coordination": 6.8, "bond_A": 2.125, "bader_charge_e": 2.65, "anions": ["4 O on 3 cations at 2.08 Å, -1.30 e", "4 O on 4 cations at 2.19 Å, -1.35 e"]}, "layers_of_cations_from_the_top": {"coordination": [5.8, 6.7, 6.7, 6.8, 6.8, 6.7, 6.7, 5.8], "bond_A": [2.176, 2.125, 2.125, 2.125, 2.125, 2.125, 2.125, 2.176], "bader_charge_e": [2.58, 2.65, 2.65, 2.65, 2.65, 2.65, 2.65, 2.58]}, "spacings_between_them_A": [1.867, 2.046, 1.969, 1.972, 1.969, 2.046, 1.867], "their_changes_from_the_crystal's_percent": [-5.2, 4.0, 0.0, 0.2, 0.0, 4.0, -5.2], "each_face's_anions_and_any_foreign_ones_inside": {"top": ["1 Cl on 1 cation at 2.36 Å, -0.62 e", "1 Cl on 2 cations at 2.58 Å, -0.66 e", "4 O on 3 cations at 2.08 Å, -1.29 e"], "bottom": ["1 Cl on 1 cation at 2.36 Å, -0.62 e", "1 Cl on 2 cations at 2.58 Å, -0.66 e", "4 O on 3 cations at 2.08 Å, -1.29 e"]}, "cell_A": [[5.183, 0.0, 0.0], [0.0, 6.693, 0.0], [0.0, 0.0, 33.0]], "fractional_positions": {"Cl": "0.0474 0.1929 0.7877; 0.8049 0.7817 0.7524; 0.3052 0.7422 0.2476; 0.5475 0.3310 0.2123", "Hf": "0.9783 0.1199 0.7185; 0.0337 0.5969 0.6977; 0.5441 0.3488 0.6599; 0.4596 0.8743 0.6432; 0.9592 0.6128 0.5971; 0.0402 0.1306 0.5821; 0.5399 0.8730 0.5384; 0.4589 0.3906 0.5214; 0.9589 0.1330 0.4786; 0.0399 0.6506 0.4616; 0.5401 0.3931 0.4180; 0.4591 0.9109 0.4030; 0.9594 0.6494 0.3568; 0.0439 0.1749 0.3401; 0.5335 0.9269 0.3023; 0.4781 0.4038 0.2815", "O": "0.7697 0.3827 0.7104; 0.2443 0.3352 0.7031; 0.1935 0.8896 0.6911; 0.6859 0.0582 0.6768; 0.7539 0.6493 0.6542; 0.2662 0.5842 0.6447; 0.3229 0.1534 0.6255; 0.8309 0.3266 0.6162; 0.7552 0.9070 0.5941; 0.2416 0.8384 0.5860; 0.1700 0.4182 0.5630; 0.6675 0.5845 0.5565; 0.7421 0.1673 0.5340; 0.2574 0.0969 0.5262; 0.3325 0.6794 0.5028; 0.8326 0.8443 0.4972; 0.7574 0.4268 0.4738; 0.2422 0.3563 0.4660; 0.1674 0.9392 0.4435; 0.6700 0.1055 0.4370; 0.7414 0.6853 0.4140; 0.2552 0.6167 0.4059; 0.3308 0.1971 0.3838; 0.8230 0.3703 0.3746; 0.7659 0.9396 0.3553; 0.2538 0.8744 0.3458; 0.1855 0.4655 0.3232; 0.6932 0.6341 0.3089; 0.7440 0.1887 0.2969; 0.2696 0.1411 0.2896"}}, "run_times": ["a crystal's r²SCAN+rVV10 relaxation in VASP, with steps from PET-MAD (12 atoms): 473 s on 16 vCPUs (AMD EPYC).", "a search of the faces with the learned potential PET-MAD, 7 runs (48 to 50 atoms): 101 to 277 s each on 16 vCPUs (AMD EPYC, Intel Xeon).", "a film's r²SCAN+rVV10 relaxation in VASP, with steps from PET-MAD, 2 runs (48 to 50 atoms): 478 to 2,364 s each on 16 vCPUs (AMD EPYC).", "relaxations with the learned potential PET-MAD, 4 runs (48 to 50 atoms): 34 to 73 s each on 8 vCPUs (AMD EPYC, Intel Xeon).", "a film's single points in VASP, in r²SCAN+rVV10, r²SCAN, PBEsol and the LDA, with Bader's charges by critic2, 2 runs (48 to 50 atoms): 663 to 869 s each on 16 vCPUs (AMD EPYC, Intel Xeon).", "a film's one-shot HSE06 single point in VASP, after one in r²SCAN+rVV10, 2 runs (48 to 50 atoms): 652 to 874 s each on 16 vCPUs (AMD EPYC).", "a crystal's single points in VASP, in r²SCAN+rVV10, r²SCAN, PBEsol and the LDA, with Bader's charges by critic2 (12 atoms): 165 s on 8 vCPUs (Intel Xeon).", "a crystal's one-shot HSE06 single point in VASP, after one in r²SCAN+rVV10, 2 runs (12 atoms): 103 to 135 s each on 8 vCPUs (AMD EPYC, Intel Xeon).", "a crystal's single points in VASP, in r²SCAN+rVV10, r²SCAN, PBEsol and the LDA, with Bader's charges by critic2 (12 atoms): 176 s on 16 vCPUs (AMD EPYC).", "a film's HSE06 single point in VASP, after one in r²SCAN+rVV10 (48 atoms): 3,932 s on 32 vCPUs (AMD EPYC).", "a crystal's HSE06 single point in VASP, after one in r²SCAN+rVV10 (12 atoms): 998 s on 16 vCPUs (AMD EPYC).", "a molecule's r²SCAN+rVV10 relaxation in VASP, and its single points in the other functionals, 2 runs (2 to 3 atoms): 239 to 457 s each on 16 vCPUs (AMD EPYC)."]}